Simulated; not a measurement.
{"material": "amorphous Ag₂₃Te₅₇Se₂₀", "family": "selector and phase-change alloys", "design": {"base": "Te", "second": "Se", "second_percent": 20, "third": "Ag", "third_percent": 23, "fourth": null, "fourth_percent": 0}, "nominal_atomic_percent": {"Ag": 23.0, "Se": 20.0, "Te": 57.0}, "method": "One cell of this glass, which learned potentials quenched from the melt and DFT then relaxed. One cell's values scatter about the glass's. The melts were cooled under a load, which was chosen to bring six trial glasses near their measured densities. So fast a quench leaves more disorder than a real glass has, and the composition may really crystallise or unmix. VASP then calculated the cells in r²SCAN+rVV10 at one k-point, without spin. A cell counts as relaxed if no force is over 0.15 eV/Å. A learned potential proposes how the ions follow a strain or a field, and directions in which it slides are pinned. That can leave one cell's modulus a fifth too high. The moduli are Voigt's averages, an upper bound. Neighbours are counted within 0.4 Å of the sum of their covalent radii but not across four-membered rings, and their means are over the atoms. The mean bond length averages each kind of bond's median. The formation energy is from the elements' crystals and molecules, whose runs had their own cutoff and k-meshes, with no correction. The electrons' responses are plain r²SCAN's. The spectrum is of independent electrons on a finer mesh, with the empty bands raised by HSE06's shift. Tauc's line is fitted where α is 100,000 to 400,000 per cm. The index is at 1550 nm, from that spectrum alone. The index leaves out the defects' absorption, below the Tauc gap or under 0.25 eV in r²SCAN. A nearly gapless cell's index can be a fifth from the others'.", "check_against_measurements": {"summary": "Against measurements on chalcogenide films and glasses, this method's mean error, and its root-mean-square error in a change, were: density 3% low and 4% (32 cases, and 1 with no value); Young's modulus 14% low and 20% (32 cases); index 7% high and 11% (18 cases); dielectric constant κ 4% high and 24% (8 cases, and 2 with no value); Tauc gap 22% low and 29% (27 cases). Over amorphous materials of all sorts, they were 1% high and 2% for 50 bond lengths, and 1% high and 13% for 53 coordination numbers. Between like materials the Tauc gap did no better than predicting no change. There were too few cases to judge dielectric constant κ. No formation energy or thermal conductivity was compared.", "properties": {"density": {"bar": "met", "least_change_taken_as_resolved": "10%"}, "Young's modulus": {"bar": "missed, with an error in a change of 20%, against a bar of 13% and 44% for predicting no change", "least_change_taken_as_resolved": "22%"}, "refractive index": {"bar": "missed, with an error in a change of 11%, against a bar of 3.5% and 22% for predicting no change", "least_change_taken_as_resolved": "13%"}, "mean bond length": {"bar": "missed, with an error in a change of 2.7% among films, against a bar of 2% and 22% for predicting no change", "least_change_taken_as_resolved": "4%"}, "mean coordination number": {"bar": "missed, with an error in a change of 13% (15% among films), against a bar of 10% and 69% for predicting no change", "least_change_taken_as_resolved": "17%"}}, "failed": {"Tauc gap, between like materials": "an error in a change of 29%, against a bar of 9% and 24% for predicting no change"}}, "atoms_in_the_cell": {"Ag": 24, "Se": 20, "Te": 58}, "density_g_per_cm3": 6.446, "youngs_modulus_gpa": 29.948, "mean_coordination": 3.588, "mean_bond_length_angstrom": 2.798, "formation_energy_ev_per_atom": 0.047, "bulk_modulus_gpa": 29.576, "shear_modulus_gpa": 11.248, "failures": [], "structure_from_the_learned_potential": {"cubic_cell_side_angstrom": 14.21, "positions_angstrom": {"Ag": [[10.251, 5.957, 12.857], [12.203, 4.997, 8.558], [4.826, 11.859, 10.389], [8.004, 2.09, 13.233], [2.158, 3.444, 13.3], [10.117, 11.193, 9.318], [13.649, 9.053, 7.31], [2.431, 12.669, 0.016], [12.283, 0.271, 3.646], [2.213, 1.002, 3.264], [10.407, 5.286, 2.884], [2.12, 11.802, 4.953], [13.312, 7.01, 12.333], [13.729, 8.512, 0.646], [4.121, 6.21, 1.738], [5.231, 1.859, 9.431], [8.24, 6.443, 10.712], [7.399, 13.354, 6.228], [11.66, 14.161, 0.726], [11.71, 2.358, 11.789], [10.796, 8.771, 6.553], [8.785, 6.868, 0.999], [3.069, 9.727, 0.152], [4.957, 6.61, 5.606]], "Se": [[2.035, 1.086, 0.425], [10.912, 6.172, 6.544], [13.937, 1.546, 0.512], [4.517, 1.931, 6.841], [9.954, 2.818, 5.999], [7.14, 8.819, 10.774], [10.654, 2.445, 0.171], [7.925, 5.704, 7.615], [9.775, 13.048, 11.143], [7.769, 11.363, 7.964], [8.039, 9.993, 12.626], [0.996, 1.915, 9.387], [5.217, 1.082, 13.151], [5.583, 4.519, 10.078], [6.771, 13.981, 9.898], [10.337, 0.797, 9.952], [12.87, 11.118, 9.196], [1.539, 0.621, 5.978], [1.359, 12.69, 2.613], [9.6, 12.723, 4.697]], "Te": [[12.908, 7.574, 9.538], [8.671, 14.018, 0.681], [2.631, 5.133, 5.009], [10.058, 11.208, 1.169], [13.793, 4.231, 12.222], [8.038, 9.412, 6.278], [12.603, 5.707, 4.719], [3.857, 9.497, 11.693], [12.066, 2.352, 7.369], [7.81, 0.915, 3.175], [6.994, 9.097, 0.673], [11.101, 11.606, 6.518], [7.118, 1.801, 6.638], [3.678, 5.302, 11.689], [3.931, 4.644, 7.723], [4.584, 3.52, 1.285], [12.0, 12.409, 12.59], [13.667, 13.247, 5.76], [2.893, 9.698, 2.934], [13.293, 13.573, 8.798], [1.159, 10.161, 11.075], [7.308, 4.908, 5.25], [10.216, 8.427, 9.676], [5.019, 12.334, 5.073], [2.405, 13.607, 8.283], [4.891, 13.893, 2.733], [4.979, 10.759, 7.88], [3.267, 1.562, 11.336], [11.084, 8.543, 1.382], [5.229, 8.127, 3.3], [6.33, 13.086, 12.374], [5.255, 7.046, 13.402], [13.063, 12.161, 2.208], [4.234, 2.81, 4.042], [3.013, 7.209, 8.938], [10.417, 2.336, 3.464], [14.041, 2.511, 2.996], [8.278, 10.959, 3.275], [11.805, 4.741, 0.578], [2.442, 13.014, 11.304], [13.604, 0.276, 11.566], [7.433, 5.251, 13.341], [12.957, 9.742, 4.72], [0.243, 10.987, 13.691], [1.492, 5.184, 1.279], [1.835, 7.743, 6.479], [10.139, 4.436, 10.489], [11.05, 8.588, 12.631], [7.367, 3.445, 1.533], [6.168, 7.853, 7.818], [8.457, 7.022, 3.837], [0.559, 4.429, 9.64], [0.586, 8.07, 3.278], [1.643, 7.22, 13.573], [8.165, 2.256, 10.463], [0.001, 3.601, 5.851], [5.02, 11.858, 0.773], [2.053, 10.832, 7.517]]}}, "structure_relaxed_by_dft": {"cubic_cell_side_angstrom": 14.391, "positions_angstrom": {"Ag": [[10.494, 6.112, 12.914], [12.438, 5.046, 8.485], [4.486, 11.9, 10.66], [8.727, 2.182, 13.398], [2.098, 3.253, 13.446], [10.41, 11.489, 8.982], [13.615, 9.204, 7.297], [2.264, 12.849, 0.105], [13.012, 0.242, 3.597], [2.378, 1.134, 3.485], [10.034, 5.585, 2.476], [2.93, 11.255, 4.644], [13.344, 7.104, 12.336], [13.492, 8.225, 0.761], [4.256, 6.131, 1.701], [4.735, 0.758, 9.297], [8.626, 6.891, 10.824], [7.568, 13.787, 6.809], [12.607, 13.497, 1.053], [11.911, 2.488, 11.756], [10.499, 8.446, 6.694], [8.887, 7.511, 0.698], [2.883, 9.8, 0.29], [4.815, 6.656, 5.894]], "Se": [[2.02, 1.097, 0.664], [11.015, 5.875, 6.416], [14.05, 1.36, 0.631], [5.056, 2.424, 7.225], [10.596, 1.732, 6.037], [7.07, 8.972, 10.994], [11.191, 2.361, 0.228], [7.979, 5.87, 7.695], [10.076, 13.238, 11.036], [7.918, 11.556, 8.252], [7.969, 10.201, 12.758], [1.086, 1.797, 9.557], [5.128, 0.838, 13.387], [5.518, 4.746, 10.304], [6.983, 14.241, 10.18], [10.459, 0.965, 10.095], [13.025, 11.353, 9.152], [1.803, 0.79, 6.144], [1.969, 12.965, 2.83], [9.488, 13.173, 4.792]], "Te": [[13.039, 7.559, 9.534], [8.189, 0.002, 0.688], [2.837, 5.255, 4.57], [9.944, 12.136, 1.021], [13.96, 4.321, 12.241], [7.979, 9.717, 6.43], [12.229, 5.438, 4.271], [3.256, 9.678, 11.891], [12.587, 2.5, 7.422], [8.163, 1.305, 3.226], [6.755, 9.583, 0.675], [11.314, 12.03, 6.295], [7.659, 2.14, 6.87], [3.678, 5.293, 12.016], [4.043, 4.807, 8.14], [5.027, 3.503, 1.315], [12.186, 12.608, 12.728], [13.983, 13.58, 5.959], [2.559, 9.125, 2.979], [13.585, 13.828, 8.914], [0.604, 10.384, 11.477], [7.409, 5.196, 5.246], [10.476, 8.657, 9.532], [5.356, 12.669, 5.216], [3.331, 13.62, 7.437], [5.088, 14.29, 3.047], [4.833, 10.813, 8.175], [3.231, 1.391, 11.591], [10.994, 9.19, 1.35], [5.14, 8.088, 3.398], [6.246, 13.09, 12.47], [5.056, 7.301, 13.613], [14.053, 11.865, 2.975], [4.632, 2.917, 4.052], [2.489, 7.249, 9.341], [10.935, 2.081, 3.313], [0.086, 2.742, 3.29], [8.41, 11.37, 3.295], [11.832, 4.837, 0.547], [2.138, 13.035, 11.673], [13.8, 0.334, 11.811], [7.505, 5.825, 13.389], [12.272, 9.615, 4.894], [0.017, 11.045, 0.106], [1.583, 5.114, 1.095], [1.815, 8.0, 6.778], [10.221, 4.627, 10.544], [11.203, 8.809, 12.875], [7.836, 3.852, 1.26], [6.341, 7.886, 7.919], [8.354, 7.353, 3.743], [0.638, 4.287, 9.629], [13.997, 7.528, 3.468], [1.329, 7.353, 13.815], [8.224, 2.305, 10.718], [0.642, 3.981, 5.847], [4.883, 11.738, 0.802], [2.117, 10.848, 7.29]]}}, "run_times": ["melt and quench on the learned potential PET-MAD-S 1.6 (with VASP's single points, to correct its pressure), 6 runs (98 to 102 atoms): 6,426 to 10,810 s each on 4 vCPUs (AMD EPYC).", "r²SCAN+rVV10 relaxation in VASP, 6 runs (98 to 102 atoms): 1,014 to 2,532 s each on 16 vCPUs (AMD EPYC).", "a step, with no result, 3 runs: 131 to 201 s each on 16 vCPUs (AMD EPYC).", "r²SCAN+rVV10 elastic constants in VASP, with no result: 455 s on 16 vCPUs (AMD EPYC).", "HSE06 levels in VASP, 3 runs (98 to 102 atoms): 271 to 413 s each on 16 vCPUs (AMD EPYC).", "r²SCAN optical spectrum in VASP, 3 runs (98 to 102 atoms): 682 to 816 s each on 16 vCPUs (AMD EPYC, Intel Xeon).", "r²SCAN+rVV10 elastic constants in VASP, 4 runs (98 to 102 atoms): 1,104 to 1,585 s each on 16 vCPUs (AMD EPYC)."]}